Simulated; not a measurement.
{"formula": "BaRuSi", "space_group": "P4/nmm", "property": "Bader charges", "method": {"name": "r²SCAN, with Bader's analysis of the density", "program": "our DFT code", "known_error": "In our tests on over 100 crystals, our DFT code's and VASP's mean charges of an element differed by 0.01 e in the median, and by about 0.3 e at most, in perchlorates, where our DFT code's match a calculation with all the electrons."}, "notes": ["A Bader charge is not an oxidation state: in a salt it's usually smaller, and in an alloy it also counts how the atoms share the space.", "Our own script averages the atoms' charges, and gives any maximum of the density on a bond between two like atoms of a non-metal or metalloid to those atoms.", "Electrons between the atoms, as in an electride, count as an atom's unless the density has a maximum there."], "caution": "The crystal's structure or ground state is in some doubt; see the notes after the results.", "values": {"mean_charges_e": {"Ba": 1.09, "Ru": -1.01, "Si": -0.08}, "mean_basin_volumes_Å3": {"Ba": 40.4, "Ru": 20.6, "Si": 28.5}}, "structure": {"origin_choice": 2, "cell": {"a": 4.293, "c": 9.711}, "sites": [["Ba", "2c", 0.25, 0.25, 0.273], ["Ru", "2a", 0.75, 0.25, 0], ["Si", "2c", 0.25, 0.25, 0.8968]], "relaxed_in": "r²SCAN", "starting_structure": "a calculated one, made by putting other elements into a structure from the Materials Project or the Crystallography Open Database and relaxing it with the learned potential PET-OMat"}, "ground_state": {"method": "r²SCAN", "program": "our DFT code", "energy_above_hull_meV_per_atom": 0, "magnetic_order": "none"}, "notes_on_the_results": {"notes": ["The remaining notes are on the crystal's structure and ground state.", "The crystal's relaxation moved far from the starting structure."]}, "run_times": {"this_property": ["Our DFT code, r²SCAN single point with Bader charges (6 atoms, 486 k-points): 18 s on 4 vCPUs (AMD EPYC)."]}}